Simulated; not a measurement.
{"formula": "HfTaFe2", "space_group": "P4/mmm", "property": "plasma frequency and Fermi velocity", "method": {"name": "r²SCAN", "program": "The DFT code and BoltzTraP2 26.3.1", "known_error": "In our tests on 28 metals, its plasma frequencies missed the measured ones by 13% in the median and were mostly too high, most of all in the magnets Fe and FeSn, at 1.7 and 2.6 times the measured."}, "notes": ["BoltzTraP2 interpolated the bands from 2640 irreducible k-points. The sums over the Fermi surface are at 300 K, without spin–orbit coupling. The plasma frequency is Drude's, unscreened. All electrons are taken to have one mean free path λ, which isn't calculated. Correlations that make electrons heavier are left out.", "These are the figures of the magnetic order that is given, and can change much with that order.", "The remaining notes are on the crystal's structure and ground state.", "r²SCAN puts the magnetic metals Cr, Fe and Co too low in energy beside many of their compounds, so one that has been made can seem unstable, most of all where that element is among its competing phases.", "r²SCAN can give a metal moments that are too large, or that the real one lacks, and can choose the wrong order."], "structure": {"cell": {"a": 4.415, "c": 3.047}, "sites": [["Hf", "1a", 0, 0, 0], ["Ta", "1c", 0.5, 0.5, 0], ["Fe", "2e", 0, 0.5, 0.5]], "relaxed_in": "r²SCAN", "starting_structure": "a calculated one from the Alexandria database"}, "values": {"plasma_frequency_eV": 4.02, "rms_fermi_velocity_1e5_m_per_s": 4.06, "resistivity_times_mean_free_path_1e-16_ohm_m2": 13.0, "lowest_plasma_frequency_eV": 4.02, "highest_plasma_frequency_eV": 4.03, "resistivity_times_mean_free_path_along_best_axis_1e-16_ohm_m2": 12.5, "resistivity_times_mean_free_path_along_worst_axis_1e-16_ohm_m2": 13.3}, "ground_state": {"method": "r²SCAN", "program": "dft", "energy_above_hull_meV_per_atom": 118, "magnetic_order": "antiferromagnetic"}, "notes_on_the_results": {"notes": ["The plasma frequency is 4.02 eV in the ab plane and 4.03 along c, with a root mean square of 4.02. On their own k-mesh, these sums have 0.56 states per eV and atom at the Fermi level.", "The resistivity times λ is 13.3 × 10⁻¹⁶ Ω m² in the ab plane and 12.5 along c, with a harmonic mean of 13.0."]}, "run_times": {"this_property": ["r²SCAN single point with band energies, 13 runs (8 atoms, 1,792 k-points, spin-polarised): from 20 s (bands at 75 k-points) to 74 s (bands at 320 k-points) on 16 vCPUs, summing to 9.3 min.", "BoltzTraP2, band interpolation and Boltzmann transport, 5 runs (8 atoms, 12 bands): from 5 s (75 irreducible k-points) to 58 s (2,640 irreducible k-points) on 4 vCPUs (Intel Xeon), summing to 87 s.", "Together these used 2.6 vCPU-hours."]}}